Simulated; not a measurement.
{"formula": "TiNbCu2Sn4", "space_group": "P4mm", "property": "relaxed structure and formation energy", "method": {"name": "r²SCAN", "program": "dft", "known_error": "On alloys and other crystals with few anions or none in our tests, it missed measured formation enthalpies by 0.05 eV per atom and volumes by 1.5% on average. Its competing phases and elements may have used any of our builds. Put on one zero, their energies agreed within 0.13 meV per atom in nine of ten, but about one magnetic run in fifty ended in another state."}, "notes": ["A learned potential took the relaxation's first steps, and DFT finished it. No distortion of lower symmetry was looked for, except any that an order of spins or orbitals brings, so the crystal may be unstable against one.", "The values with spin–orbit coupling rest on a further run, with no atom moved. All the others leave it out.", "The hull is built from a list of measured and predicted phases of these elements, in the same method. Most of those were relaxed by a learned potential and then loosely by DFT, which in a few left the potential's cell as it was.", "In our tests the cohesive energies of 22 transition metals missed by 0.4 eV per atom on average, and a compound carries its elements' errors in proportion.", "The states at the Fermi level are averaged over about 0.1 eV.", "A label such as Sn1 counts that element's sites, in the structure's order.", "Our list of phases has no other structure of this formula, so none was compared.", "r²SCAN puts grey tin, the reference for Sn, about 0.1 eV per atom too far below white tin, the metal (against the real difference in Mehl et al., arXiv:2010.07168). So a metal's formation energy can be about 0.1 eV too high for each Sn atom, as our fit to measured intermetallics also finds, with a wide scatter. That changes its energy above the hull only where elemental Sn is a competing phase."], "values": {"formation_energy_eV_per_atom": -0.066, "energy_above_hull_meV_per_atom": 71, "cohesive_energy_eV_per_atom": 4.06, "band_gap_eV": 0.0, "states_at_fermi_level_per_eV_per_atom": 0.3, "unenhanced_sommerfeld_coefficient_mJ_per_K2_per_mol_of_atoms": 0.71, "density_g_per_cm3": 8.26, "volume_Å3_per_atom": 18.65, "magnetic_order": "none", "formation_energy_with_spin_orbit_eV_per_atom": -0.066, "band_gap_with_spin_orbit_eV": 0.0, "states_at_fermi_level_with_spin_orbit_per_eV_per_atom": 0.3, "dimensions_of_bonding": 3, "is_polar": true, "nearest_neighbours_Å": {"Cu–Sn": 2.6, "Sn–Sn": 2.86, "Ti–Sn": 2.94, "Nb–Sn": 2.96}, "neighbours": {"Ti": "8 Sn (4 at 2.94 and 4 at 2.99 Å) and 4 Cu at 3.08 Å [distorted cuboctahedron]", "Nb": "8 Sn (4 at 2.96 and 4 at 2.99 Å) and 4 Cu at 3.14 Å [distorted cuboctahedron]", "Cu": "4 Sn (2 at 2.60 and 2 at 2.61 Å), 4 Cu at 2.86 Å, 2 Ti at 3.08 Å and 2 Nb at 3.14 Å [cuboctahedron]", "Sn1": "4 Cu at 2.61 Å, 4 Nb at 2.96 Å and 4 Sn at 3.58 Å", "Sn2": "4 Cu at 2.60 Å, 4 Ti at 2.94 Å and 4 Sn at 3.52 Å", "Sn3": "8 Sn (4 at 2.86, 2 at 3.52 and 2 at 3.58 Å), 2 Ti at 2.99 Å and 2 Nb at 2.99 Å"}, "lowest_mixture_of_other_formulas": [{"formula": "NbSn2", "space_group": "Fddd", "share_of_atoms": 0.375, "formation_energy_eV_per_atom": -0.114, "structure_is_from": "the Materials Project"}, {"formula": "Ti2Sn3", "space_group": "Cmce", "share_of_atoms": 0.312, "formation_energy_eV_per_atom": -0.303, "structure_is_from": "the Materials Project"}, {"formula": "Cu", "share_of_atoms": 0.25}, {"formula": "Sn", "share_of_atoms": 0.062}], "energy_above_that_mixture_meV_per_atom": 71}, "structure": {"cell": {"a": 4.047, "c": 9.112}, "sites": [["Ti", "1a", 0, 0, 0], ["Nb", "1b", 0.5, 0.5, 0.4827], ["Cu", "2c", 0.5, 0, 0.7455], ["Sn", "1a", 0, 0, 0.5655], ["Sn", "1b", 0.5, 0.5, 0.9247], ["Sn", "2c", 0.5, 0, 0.2409]], "relaxed_in": "r²SCAN", "before_relaxation": {"source": "a calculated one from the Open Quantum Materials Database", "space_group": "P4mm", "cell": {"a": 4.047, "c": 9.208}, "sites": [["Ti", "1a", 0, 0, 0], ["Nb", "1b", 0.5, 0.5, 0.4789], ["Cu", "2c", 0.5, 0, 0.7451], ["Sn", "1a", 0, 0, 0.5605], ["Sn", "1b", 0.5, 0.5, 0.9289], ["Sn", "2c", 0.5, 0, 0.2385]]}}, "notes_on_the_results": {"notes": ["The formation energy is relative to ω-Ti (lower in r²SCAN than its usual form), bcc Nb, fcc Cu and grey Sn.", "No lower state came from starting with parallel or opposed spins."]}, "run_times": {"relaxation_and_ground_state": ["The learned potential PET-MAD, first guess at the structure, which DFT may not use (8 atoms): 10 s on 4 vCPUs (Intel Xeon).", "r²SCAN single point, 10 runs: from 8 s (8 atoms, 216 k-points, light settings) to 40 s (16 atoms, 128 k-points, spin-polarised, light settings) on 4 vCPUs (AMD EPYC), summing to 3.2 min.", "r²SCAN single point (16 atoms, 128 k-points, spin-polarised, light settings): 19 s on 16 vCPUs (AMD EPYC).", "r²SCAN relaxation (8 atoms, 256 k-points, 5 steps): 21 s on 4 vCPUs (AMD EPYC).", "r²SCAN single point with band energies (8 atoms, 294 k-points, bands at 148 k-points): 28 s on 4 vCPUs (AMD EPYC).", "r²SCAN single point with density of states (8 atoms, 128 k-points, 1,024-point k-mesh for the density of states): 16 s on 4 vCPUs (AMD EPYC).", "r²SCAN+SOC single point with density of states (8 atoms, 128 k-points, 1,024-point k-mesh for the density of states): 25 s on 16 vCPUs (AMD EPYC).", "Together these used 30 vCPU-minutes."]}}